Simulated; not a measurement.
{"material": "amorphous ScTaO₄ on SiGe", "family": "amorphous insulators on silicon, germanium and other cubic channels", "design": {"channel": "SiGe", "host": "Ta", "guest": "Sc", "share": 0.5, "nitrogen": 0}, "what": "band alignment of amorphous ScTaO₄ and SiGe(001), as the mean of 10 stacks", "method": "A stack is periodic, with two abrupt interfaces on SiGe(001), and has no native oxide, interlayer, hydrogen or fixed charge. The insulator has just enough extra anions to take the electrons of the faces' cut bonds. The channel is an unstrained, ordered cell of eight atoms, and not a random alloy. The insulator was melted and quenched between the faces by the learned potential PET-MAD, with every mass set to 25 u, under restraints that keep the channel whole, its back bonds free of anions, the anions apart and the film unpolarised. Then r²SCAN relaxed it for up to about eight steps at one k-point, with the channel's inner planes held, and lined up the two sides by the potentials at their atoms. The insulator's edges are medians over 6 cells of the glass alone, which PET-MAD quenched and r²SCAN relaxed. They are from PBE0 with 1/ε∞ of exact exchange, in one snapshot of PET-MAD's zero-point and 300 K vibrations. The channel's edges are HSE06's at r²SCAN's lattice, with the valence edge raised as spin–orbit coupling raises r²SCAN's. The code is our DFT code, but for the channel's lattice and spin–orbit shift and the glass's ε∞, which are VASP's. The optical permittivity is from r²SCAN in VASP.", "check_against_measurements": {"summary": "This method failed its check, against internal photoemission from one group on 12 channels and photoemission from seven groups on silicon. Between channels, a change in the insulator's conduction edge over the channel's valence edge was 0.68 eV off (root mean square), where 0.5 was allowed and predicting no change gives 0.70. A change of insulator was 0.69 eV off for electrons, against 0.64, and 0.87 for holes, against 0.92. Without silica, both were about twice as far off as predicting no change. Against internal photoemission, the conduction edges of insulators other than silica lay 0.5 eV too low on silicon, on average, and 0.5 eV too high on germanium. Barriers for holes were 0.7 eV too high on average, and Al₂O₃'s and HfO₂'s on silicon 0.9 to 2.3 eV too high. Nine of the alloy channels weren't compared, SiGe among them. The channel's gap, which the barrier for electrons subtracts, is unchecked, as are the density, the permittivity and the bonds.", "properties": {}}, "caveats": ["The potential feels no long-range field, and it sets where the ions near the interface end up, and so the interface's dipole. Melting eight pairs again in r²SCAN moved their mean barriers by up to 0.7 eV, and the standard errors leave that out.", "A stack has a gap if r²SCAN gives it over 0.3 eV at its one k-point. The others are averaged in, and the mean is unsound if they are the majority.", "By our own rule, a cell is partly crystallised if its cations' strongest Bragg peak is over half a perfect crystal's. Glassy ones have 0.15 to 0.4 of it, and some lie between.", "The hybrid's gaps of these glasses can miss those of real films by about 2 eV either way. Silica's is 9.9 eV against a measured 8.9 (Afanas'ev and Stesmans, 2000)."], "percent_of_stacks_with_a_gap": 90.0, "channel_gap_ev": 0.881, "values": {"electron_barrier_ev": 1.382, "hole_barrier_ev": 3.479, "insulator_gap_ev": 5.741, "density_g_cm3": 5.611, "optical_permittivity": 3.879}, "standard_errors_of_sampling": {"electron_barrier_ev": 0.16, "hole_barrier_ev": 0.155, "insulator_gap_ev": 0.099, "density_g_cm3": 0.058, "optical_permittivity": 0.041}, "standard_deviation_between_stacks_ev": 0.454, "with_the_glass_edges_from": {"r2scan": {"electron_barrier_ev": 0.603, "hole_barrier_ev": 2.554}, "hse06": {"electron_barrier_ev": 1.022, "hole_barrier_ev": 3.22}, "dielectric_dependent_pbe0_at_rest": {"electron_barrier_ev": 1.452, "hole_barrier_ev": 3.675}}, "partly_crystallised_but_counted_with_the_rest": {"stacks": "0 of 10", "cells_of_the_glass": "0 of 6"}, "definitions": "The barrier for holes is the channel's valence edge less the insulator's, and that for electrons is the insulator's conduction edge less the channel's. By our own rule, the glass's valence edge passes over one filled level for every 20 anions, which in oxides usually puts it 0.2 to 0.7 eV under the highest, and with nitrogen can put it further. Its conduction edge passes over up to as many empty levels that are spread over fewer than ten atoms.", "run_times": ["r²SCAN and HSE06 on the channel's crystal in our DFT code (8 atoms): 40 s on 16 vCPUs (AMD EPYC).", "melt, quench and vibrations of the glass with PET-MAD, 6 runs (102 atoms): 1,487 to 1,581 s each on 4 vCPUs (AMD EPYC).", "r²SCAN relaxation of the glass in our DFT code, 6 runs (102 atoms): 207 to 460 s each on 16 vCPUs (AMD EPYC).", "levels of the glass in our DFT code, once with HSE06 and twice with dielectric-dependent PBE0, 6 runs (102 atoms): 228 to 411 s each on 16 vCPUs (AMD EPYC).", "melt and quench of the insulator on the channel with PET-MAD, 10 runs (224 atoms): 568 to 1,535 s each on 16 vCPUs (AMD EPYC, Intel Xeon).", "r²SCAN relaxation of the stack in our DFT code, 10 runs (224 atoms): 166 to 635 s each on 16 vCPUs (AMD EPYC, Intel Xeon)."]}